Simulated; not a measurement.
{"formula": "Rb3CaMn2Cl9", "space_group": "P-3m1", "property": "band gap", "method": {"name": "HSE06, without phonons or spin–orbit coupling", "program": "dft"}, "notes": ["Excitations within a partly filled d shell can absorb light far below this gap.", "The remaining notes are on the crystal's structure and ground state.", "r²SCAN+U+rVV10 can choose the wrong magnetic order, or give one to a crystal that really has none."], "structure": {"cell": {"a": 7.247, "c": 8.896}, "sites": [["Rb", "1a", 0, 0, 0], ["Rb", "2d", "1/3", "2/3", 0.3282], ["Ca", "1b", 0, 0, 0.5], ["Mn", "2d", "1/3", "2/3", 0.8398], ["Cl", "3e", 0.5, 0, 0], ["Cl", "6i", 0.1717, 0.8283, 0.6749]], "relaxed_in": "r²SCAN+U+rVV10 (U = 1.7 eV on Mn)", "starting_structure": "a calculated one from the Alexandria database"}, "values": {"band_gap_eV": 5.77, "gap_type": "indirect, but nearly direct", "valence_top_at": "A", "conduction_bottom_at": "Γ", "least_direct_gap_eV": 5.8, "least_direct_gap_at": "A", "sizes_of_the_largest_moments_within_atomic_spheres_μB": {"Mn": 4.46}}, "ground_state": {"method": "r²SCAN+U+rVV10", "program": "dft", "energy_above_hull_meV_per_atom": 7, "band_gap_eV": 4.89, "magnetic_order": "antiferromagnetic"}, "notes_on_the_results": {"on_the_method": {"known_error": "We have no test on such salts of divalent manganese, and in our tests on ten ionic halides without moments, to which it gave 4 to 6 eV, HSE06 was 1.1 to 2.6 eV narrower than the measured band gap."}}, "run_times": {"this_property": ["HSE06 single point with band energies (15 atoms, 18 k-points, bands at 2 k-points, spin-polarised): 1.9 min on 16 vCPUs (Intel Xeon)."]}}